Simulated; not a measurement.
{"formula": "Ba5In4Ga", "space_group": "P4/mmm", "property": "relaxed structure and formation energy", "method": {"name": "r²SCAN", "program": "dft", "known_error": "On alloys and other crystals with few anions or none in our tests, it missed measured formation enthalpies by 0.05 eV per atom and volumes by 1.5% on average. Its competing phases and elements may have used any of our builds. Put on one zero, their energies agreed within 0.13 meV per atom in nine of ten, but about one magnetic run in fifty ended in another state."}, "notes": ["A learned potential took the relaxation's first steps, and DFT finished it. No distortion of lower symmetry was looked for, except any that an order of spins or orbitals brings, so the crystal may be unstable against one.", "The hull is built from a list of measured and predicted phases of these elements, in the same method. Most of those were relaxed by a learned potential and then loosely by DFT, which in a few left the potential's cell as it was.", "A label such as Ba1 counts that element's sites, in the structure's order.", "The formation energy is relative to bcc Ba, tetragonal In and α-Ga.", "Our list of phases has no other structure of this formula, so none was compared.", "r²SCAN can give a metal moments that are too large, or that the real one lacks, and can choose the wrong order."], "caution": "Some of these results are doubtful; see the notes after them.", "values": {"formation_energy_eV_per_atom": -0.495, "energy_above_hull_meV_per_atom": 66, "cohesive_energy_eV_per_atom": 2.76, "band_gap_eV": 0.0, "states_at_fermi_level_per_eV_per_atom": 0.07, "unenhanced_sommerfeld_coefficient_mJ_per_K2_per_mol_of_atoms": 0.17, "density_g_per_cm3": 5.25, "volume_Å3_per_atom": 38.44, "magnetic_order": "antiferromagnetic", "kind_of_order_is_decided_in_this_method": true, "net_moment_μB_per_formula_unit": 0.0, "dimensions_of_bonding": 3, "is_polar": false, "nearest_neighbours_Å": {"Ba–Ga": 3.6, "Ba–In": 3.7}, "neighbours": {"Ba1": "8 In at 3.70 Å and 6 Ba (4 at 4.24 and 2 at 4.33 Å)", "Ba2": "8 In (4 at 3.70 and 4 at 3.71 Å) and 6 Ba (4 at 4.24, 1 at 4.33 and 1 at 4.35 Å)", "Ba3": "4 Ga at 3.60 Å, 4 In at 3.70 Å and 6 Ba (1 at 3.99, 4 at 4.24 and 1 at 4.35 Å)", "In1": "8 Ba at 3.70 Å", "In2": "8 Ba (4 at 3.70 and 4 at 3.71 Å)", "Ga": "8 Ba at 3.60 Å [cube]"}, "lowest_mixture_of_other_formulas": [{"formula": "BaIn", "space_group": "Cmcm", "share_of_atoms": 0.8, "formation_energy_eV_per_atom": -0.579, "structure_is_from": "the Materials Project"}, {"formula": "Ba8Ga7", "space_group": "P2_13", "share_of_atoms": 0.115, "formation_energy_eV_per_atom": -0.468, "structure_is_from": "the Materials Project"}, {"formula": "Ba5Ga6", "space_group": "P6_3/mcm", "share_of_atoms": 0.085, "formation_energy_eV_per_atom": -0.515, "structure_is_from": "the Materials Project"}], "energy_above_that_mixture_meV_per_atom": 66}, "structure": {"cell": {"a": 4.243, "c": 21.352}, "sites": [["Ba", "1a", 0, 0, 0], ["Ba", "2g", 0, 0, 0.203], ["Ba", "2g", 0, 0, 0.4065], ["In", "2h", 0.5, 0.5, 0.1012], ["In", "2h", 0.5, 0.5, 0.3048], ["Ga", "1d", 0.5, 0.5, 0.5]], "relaxed_in": "r²SCAN", "before_relaxation": {"source": "a calculated one from the Alexandria database", "space_group": "P4/mmm", "cell": {"a": 4.24, "c": 21.328}, "sites": [["Ba", "1a", 0, 0, 0], ["Ba", "2g", 0, 0, 0.2031], ["Ba", "2g", 0, 0, 0.4072], ["In", "2h", 0.5, 0.5, 0.1011], ["In", "2h", 0.5, 0.5, 0.3046], ["Ga", "1d", 0.5, 0.5, 0.5]]}}, "notes_on_the_results": {"notes": ["The states at the Fermi level are averaged over about 0.1 eV. Its bands overlap so little that this average may be what gives it most of them, so they and the Sommerfeld coefficient are only rough.", "It has no gap, as the valence and conduction bands overlap, by at least 0.06 eV."]}, "run_times": {"relaxation_and_ground_state": ["The learned potential PET-MAD, first guess at the structure, which DFT may not use (10 atoms): 8 s on 4 vCPUs (AMD EPYC).", "r²SCAN single point, 13 runs (10 atoms): from 11 s (100 k-points, light settings) to 45 s (98 k-points, spin-polarised, light settings) on 4 vCPUs (AMD EPYC), summing to 5.9 min.", "r²SCAN single point, 19 runs (20 atoms, spin-polarised, light settings): from 11 s to 43 s (both of those: 50 k-points) on 16 vCPUs (AMD EPYC), summing to 6.8 min.", "r²SCAN relaxation, 5 runs: from 12 s (10 atoms, 98 k-points, 7 steps) to 28 s (20 atoms, 49 k-points, spin-polarised, 5 steps) on 16 vCPUs (AMD EPYC), summing to 92 s.", "r²SCAN single point with band energies, 3 runs (20 atoms, 49 k-points, spin-polarised): from 31 s (bands at 22 k-points) to 48 s (bands at 50 k-points) on 16 vCPUs (AMD EPYC), summing to 2.1 min.", "Together these used 3.2 vCPU-hours."]}}